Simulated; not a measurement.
{"formula": "GaAl3N4", "space_group": "Cm", "property": "Raman spectrum", "method": {"name": "harmonic modes at Γ, from force constants, Born charges and Raman tensors by perturbation theory in r²SCAN, with Placzek's formula for a powder's areas at 532 nm and 300 K, off resonance", "program": "The DFT code, with our own scripts for the modes, their symmetries and their areas", "known_error": "In our tests on 40 insulators, half of 110 measured Raman lines were met within 1.4%, and nine in ten within 7%; the line of largest area was the one that is measured strongest in 8 of 10 crystals (whose spectra we took from memory), and no efficiency was set against a measured one."}, "notes": ["Strongest means of largest area. Widths aren't calculated, and a narrow line may stand taller.", "Only a few kinds of bond are examined in naming a mode's motion, so it may also stretch others.", "The remaining notes are on the crystal's structure and ground state.", "The gap in r²SCAN is typically 20 to 30% too narrow, by our tests."], "caution": "Some of these results are doubtful; see the notes after them.", "structure": {"cell": {"a": 11.437, "b": 3.125, "c": 5.41, "beta": 118.23}, "sites": [["Ga", "2a", 0, 0, 0], ["Al", "2a", 0.2479, 0, 0.5825], ["Al", "2a", 0.4992, 0, 0.4999], ["Al", "2a", 0.7503, 0, 0.0836], ["N", "2a", 0.1937, 0, 0.1936], ["N", "2a", 0.4357, 0, 0.7633], ["N", "2a", 0.6886, 0, 0.6899], ["N", "2a", 0.9389, 0, 0.2791]], "relaxed_in": "r²SCAN", "starting_structure": "an ordered model of a disordered alloy, made by putting other elements into a structure from the Materials Project or the Crystallography Open Database and relaxing it with the learned potential PET-OMat"}, "values": {"lines_allowed_by_symmetry": 21, "strongest_line_cm-1": 594, "strongest_line_percent_of_area": 14, "strongest_line_efficiency_1e-9_per_cm_per_sr": 19, "total_efficiency_1e-9_per_cm_per_sr": 130, "lines": [{"frequency_cm-1": 191, "symmetry": "A″", "area_percent_of_strongest": 23, "kinetic_energy_and_motion": "Ga 51%, Al 31%, N 18%"}, {"frequency_cm-1": 204, "symmetry": "A′", "area_percent_of_strongest": 20, "kinetic_energy_and_motion": "Al 42%, Ga 36%, N 21%"}, {"frequency_cm-1": 227, "symmetry": "A′", "area_percent_of_strongest": 8, "kinetic_energy_and_motion": "Ga 44%, Al 39%, N 17%"}, {"frequency_cm-1": 269, "symmetry": "A″", "area_percent_of_strongest": 5, "kinetic_energy_and_motion": "Al 69%, N 26%"}, {"frequency_cm-1": 271, "symmetry": "A′", "area_percent_of_strongest": 8, "kinetic_energy_and_motion": "Al 73%, N 25%"}, {"frequency_cm-1": 303, "symmetry": "A″", "area_percent_of_strongest": 3, "kinetic_energy_and_motion": "Al 76%, N 23%"}, {"frequency_cm-1": 474, "symmetry": "A′", "area_percent_of_strongest": 60, "kinetic_energy_and_motion": "Al 47%, N 29%, Ga 25%"}, {"frequency_cm-1": 490, "symmetry": "A′", "area_percent_of_strongest": 41, "kinetic_energy_and_motion": "Al 63%, Ga 21%, N 16%"}, {"frequency_cm-1": 568, "symmetry": "A′", "area_percent_of_strongest": 2, "kinetic_energy_and_motion": "Al 91%"}, {"frequency_cm-1": 594, "symmetry": "A″", "area_percent_of_strongest": 100, "kinetic_energy_and_motion": "N 89%; stretches Ga–N"}, {"frequency_cm-1": 606, "symmetry": "A′", "area_percent_of_strongest": 99, "kinetic_energy_and_motion": "N 62%, Al 37%; stretches Al–N"}, {"frequency_cm-1": 634, "symmetry": "A′", "area_percent_of_strongest": 80, "kinetic_energy_and_motion": "N 67%, Al 32%; stretches Al–N"}, {"frequency_cm-1": 650, "symmetry": "A″", "area_percent_of_strongest": 38, "kinetic_energy_and_motion": "N 73%, Al 27%; stretches Al–N"}, {"frequency_cm-1": 653, "symmetry": "A′", "area_percent_of_strongest": 38, "kinetic_energy_and_motion": "N 71%, Al 28%; stretches Al–N"}, {"frequency_cm-1": 660, "symmetry": "A′", "area_percent_of_strongest": 23, "kinetic_energy_and_motion": "N 66%, Al 34%; stretches Al–N"}, {"frequency_cm-1": 665, "symmetry": "A″", "area_percent_of_strongest": 33, "kinetic_energy_and_motion": "N 73%, Al 27%; stretches Al–N"}, {"frequency_cm-1": 677, "symmetry": "A″", "area_percent_of_strongest": 23, "kinetic_energy_and_motion": "N 71%, Al 29%; stretches Al–N"}, {"frequency_cm-1": 680, "symmetry": "A′", "area_percent_of_strongest": 13, "kinetic_energy_and_motion": "N 70%, Al 30%; stretches Al–N"}, {"frequency_cm-1": 724, "symmetry": "A′", "area_percent_of_strongest": 65, "kinetic_energy_and_motion": "N 99%; stretches Ga–N and Al–N"}, {"frequency_cm-1": 730, "symmetry": "A′", "area_percent_of_strongest": 11, "kinetic_energy_and_motion": "N 98%; stretches Al–N"}, {"frequency_cm-1": 732, "symmetry": "A′", "area_percent_of_strongest": 10, "kinetic_energy_and_motion": "N 98%; stretches Al–N"}], "optical_modes_by_where_symmetry_allows_them": {"Raman and infrared": "14A′ + 7A″"}, "mean_electronic_permittivity": 4.47}, "ground_state": {"method": "r²SCAN", "program": "dft", "energy_above_hull_meV_per_atom": 5, "magnetic_order": "none"}, "notes_on_the_results": {"notes": ["The line at 606 cm⁻¹ is 99% as strong as the strongest, so a small error could make them change places.", "In the vibration at 594 cm⁻¹, with the largest move of an atom taken as 0.1 Å, the first-order changes of length include −0.09 to +0.09 Å for Ga–N (1.93 to 1.95 Å long, and changing most at 1.93).", "Polar modes are given at their transverse frequencies, with only the Raman area that is scattered within about 15 cm⁻¹ of those. Their longitudinal and oblique waves scatter at other frequencies, up to 883 cm⁻¹, and are left out of the lines, the total and the shares.", "A separate calculation of its harmonic spectrum, by frozen waves, found no imaginary mode at its own wavevectors."]}, "run_times": {"this_property": ["r²SCAN DFPT Γ-point phonons, permittivity and Born charges with their ground state (8 atoms, 120 k-points, further k-points of its own for the field's response): 43 s on 4 vCPUs (Intel Xeon Platinum 8488C).", "r²SCAN DFPT Raman tensors and χ⁽²⁾ with their ground state (8 atoms, 75 k-points, 600-point k-mesh for the density and further k-points of its own for the field's response): 36 s on 16 vCPUs (AMD EPYC).", "Together these used 12 vCPU-minutes."]}}